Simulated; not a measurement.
{"formula": "NbMnB", "space_group": "P-62m", "property": "optical response and colour of a metal", "method": {"name": "r²SCAN", "program": "dft", "known_error": "In our tests on 21 metals, its reflectance near 633 nm missed the measured one by 4 percentage points in the median, but by 19 to 28 in copper, TiN and AuAl₂, and in an earlier test by 38 in VN."}, "notes": ["The spectrum is that of independent particles, without local fields or spin–orbit coupling. The free electrons' damping isn't calculated, but taken as 0.1 eV. The transitions between bands are smeared by 0.1 eV, and their lifetimes, which would smooth peaks and dips, are left out.", "A reflectance is a flat surface's at normal incidence, and the colour is that of its mirror reflection in daylight. They and ε are means over polarisations. The film is free-standing and has that mean ε, and the sunlight is AM1.5G. The sphere is far smaller than the wavelength, and a value for a range is a mean over photon energy. The dip is the lowest clear local minimum from 390 to 750 nm, and its place is only rough.", "The lowest plasmon is taken as the first energy at which ε₁ rises through zero with an ε₂ under 2, or under 5 if that zero is sharp. The strongest peak of energy loss can lie far higher. Over 8 eV ε₁ often grazes zero, so the plasmon can be many eV wide, and another zero could have counted. Its energy hasn't been tested against measurement."], "caution": "The crystal's structure or ground state is in some doubt; see the notes after the results.", "values": {"unscreened_plasma_energy_of_free_electrons_eV": 2.25, "least_unscreened_plasma_energy_over_polarisations_eV": 1.95, "polarisation_of_plasmon_and_onset": "along c", "lowest_plasmon_eV": 23.41, "interband_onset_eV": null, "reflectance_percent": {"450 nm": 58, "550 nm": 56, "633 nm": 62, "650 nm": 63}, "permittivity_at_633_nm": {"ε1": 10, "ε2": 43}, "dip_in_reflectance": {"wavelength_nm": 520, "reflectance_percent": 53}, "interband_ε2": {"0.5 eV": 28, "0.75 eV": 17, "1 eV": 24, "1.25 eV": 26, "1.5 eV": 30, "2 eV": 40, "3 eV": 35, "5 eV": 13}, "colour_CIELAB": {"L*": 80, "a*": 5, "b*": -1, "C*": 6}, "sunlight_absorbed_by_an_opaque_piece_percent": 43, "daylight_through_a_10_nm_film_percent": 14, "width_of_hyperbolic_range_eV": 0.0, "absorption_of_a_small_sphere_in_water_um2_per_um3": {"400 to 700 nm": 6.8, "700 to 1350 nm": 2.0}, "mean_interband_ε2_from_800_to_2500_nm": 24}, "structure": {"cell": {"a": 6.11, "c": 3.068}, "sites": [["Nb", "3f", 0.4083, 0, 0], ["Mn", "3g", 0.7541, 0, 0.5], ["B", "1a", 0, 0, 0], ["B", "2d", "1/3", "2/3", 0.5]], "relaxed_in": "r²SCAN", "starting_structure": "a guess, made by putting other elements into another crystal's structure, and relaxing or resizing it with learned potentials"}, "ground_state": {"method": "r²SCAN", "program": "dft", "energy_above_hull_meV_per_atom": 69, "magnetic_order": "none"}, "notes_on_the_results": {"notes": ["The free electrons' plasma energy is 2.25 eV (2.0 across c and 2.8 along c). The plasmon is given for light polarised along c, where the crystal conducts best. That polarisation's ε₁ first rises through zero at 0.41 eV, but with an ε₂ of 36 that is too damped to count as a plasmon. The lowest zero that is sharp, or has little loss, is the plasmon at 23.41 eV.", "Up to 8 eV, the mean ε₂ of the transitions between bands has local peaks of 47 at 1.9 eV and 35 at 2.9 eV. For light polarised along c, the ε₂ of the transitions between bands is already over 1 at 0.3 eV, the lowest energy that is looked at, so no onset is given. A clear window, in which it stays under 1 just above the plasmon, is looked for only where the plasmon lies under 5 eV.", "At 633 nm, depending on the polarisation, it reflects 65% across c and 56% along c, a contrast of 9 points.", "The absorption of a small sphere of it in water has no strong, clear peak between 0.5 and 5 eV, but rises to 43 μm² per μm³ by 5 eV. The sphere's plasmon needs ε₁ near −3.5 and a small ε₂.", "From 3.11 eV to 3.29 eV, ε₁ is negative for one polarisation and positive for another. But to count as hyperbolic it has to be larger in size than ε₂ in both, and no such range is 0.05 eV wide. Within that stretch it comes nearest at 3.20 eV, where ε is −6.9 + 29i across c and 2.0 + 29i along c.", "The remaining notes are on the crystal's structure and ground state.", "Learned potentials relaxed some other structures of this formula and put them higher, and DFT didn't calculate them, so one may still be lower."]}, "run_times": {"this_property": ["r²SCAN single point with independent-particle optics (9 atoms, 686 k-points, 111 bands, k·p interpolation between the k-points): 2.2 min on 4 vCPUs (Intel Xeon)."]}}